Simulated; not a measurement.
{"formula": "NiSeO3·2H2O", "space_group": "P2_1/c", "property": "band gap", "method": {"name": "HSE06, without phonons or spin–orbit coupling", "program": "dft", "known_error": "In our tests on 44 magnetic insulators of 3d metals, HSE06 missed the measured gap, mostly an edge of absorption, by 0.7 eV on average, and was usually too wide."}, "notes": ["Whether the gap is direct is judged in the zone of the magnetic cell, which is twice as large as the crystal's primitive cell and folds its bands.", "Excitations within a partly filled d shell can absorb light far below this gap.", "The remaining notes are on the crystal's structure and ground state.", "r²SCAN+U can choose the wrong magnetic order, or give one to a crystal that really has none."], "caution": "The crystal's structure or ground state is in some doubt; see the notes after the results.", "values": {"band_gap_eV": 5.51, "gap_type": "indirect, but nearly direct", "least_direct_gap_eV": 5.52, "sizes_of_the_largest_moments_within_atomic_spheres_μB": {"Ni": 1.73}}, "structure": {"cell": {"a": 6.449, "b": 8.712, "c": 9.097, "beta": 125.31}, "sites": [["Ni", "4e", 0.1679, 0.1374, 0.0193], ["H", "4e", 0.0799, 0.1317, 0.6423], ["H", "4e", 0.308, 0.0758, 0.6332], ["H", "4e", 0.3049, -0.0164, 0.2969], ["H", "4e", 0.43, 0.1481, 0.3742], ["Se", "4e", 0.2349, 0.6528, 0.3363], ["O", "4e", 0.0902, 0.6715, 0.7641], ["O", "4e", 0.1402, 0.5935, 0.4692], ["O", "4e", 0.1578, 0.1408, 0.5765], ["O", "4e", 0.4078, 0.0642, 0.292], ["O", "4e", 0.4591, 0.2009, 0.0009]], "relaxed_in": "r²SCAN+U (U = 2.4 eV on Ni)", "starting_structure": "a measured one from the Crystallography Open Database"}, "ground_state": {"method": "r²SCAN+U", "program": "dft", "energy_above_hull_meV_per_atom": 0, "band_gap_eV": 4.33, "magnetic_order": "antiferromagnetic"}, "notes_on_the_results": {"notes": ["The remaining notes are on the crystal's structure and ground state.", "In rougher runs, whose k-points may differ, another magnetic order has nearly the lowest one's energy, and a gap in r²SCAN+U that is about 0.4 eV narrower."]}, "run_times": {"this_property": ["HSE06 single point with band energies (88 atoms, 6 k-points, bands at 7 k-points, spin-polarised): 2.7 min on 32 vCPUs (AMD EPYC)."]}}